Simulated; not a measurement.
{"formula": "Y2Pd2Cu", "space_group": "Immm", "property": "optical response and colour of a metal", "method": {"name": "r²SCAN", "program": "dft", "known_error": "In our tests on 21 metals, its reflectance near 633 nm missed the measured one by 4 percentage points in the median, but by 19 to 28 in copper, TiN and AuAl₂, and in an earlier test by 38 in VN."}, "notes": ["The spectrum is that of independent particles, without local fields or spin–orbit coupling. The free electrons' damping isn't calculated, but taken as 0.1 eV. The transitions between bands are smeared by 0.1 eV, and their lifetimes, which would smooth peaks and dips, are left out.", "A reflectance is a flat surface's at normal incidence, and the colour is that of its mirror reflection in daylight. They and ε are means over polarisations. The film is free-standing and has that mean ε, and the sunlight is AM1.5G. The sphere is far smaller than the wavelength, and a value for a range is a mean over photon energy.", "r²SCAN puts the filled d bands of Cu too high, so any transitions from them begin too low, in a true metal by some tenths of an eV.", "The lowest plasmon is taken as the first energy at which ε₁ rises through zero with an ε₂ under 2, or under 5 if that zero is sharp. The strongest peak of energy loss can lie far higher. Over 8 eV ε₁ often grazes zero, so the plasmon can be many eV wide, and another zero could have counted. Its energy hasn't been tested against measurement."], "values": {"unscreened_plasma_energy_of_free_electrons_eV": 3.62, "least_unscreened_plasma_energy_over_polarisations_eV": 2.86, "polarisation_of_plasmon_and_onset": "along a", "lowest_plasmon_eV": 10.15, "interband_onset_eV": null, "reflectance_percent": {"450 nm": 46, "550 nm": 50, "633 nm": 53, "650 nm": 54}, "permittivity_at_633_nm": {"ε1": -3.3, "ε2": 14}, "interband_ε2": {"0.5 eV": 68, "0.75 eV": 63, "1 eV": 34, "1.25 eV": 20, "1.5 eV": 17, "2 eV": 14, "3 eV": 8.8, "5 eV": 7.0}, "plasmonic_quality_−ε1/ε2_at_633_nm": 0.24, "colour_CIELAB": {"L*": 76, "a*": 2, "b*": 4, "C*": 5}, "sunlight_absorbed_by_an_opaque_piece_percent": 41, "daylight_through_a_10_nm_film_percent": 33, "width_of_hyperbolic_range_eV": 0.0, "absorption_of_a_small_sphere_in_water_um2_per_um3": {"400 to 700 nm": 22, "700 to 1350 nm": 6.5}, "mean_interband_ε2_from_800_to_2500_nm": 39}, "structure": {"cell": {"a": 4.254, "b": 5.738, "c": 8.25}, "sites": [["Y", "4i", 0, 0, 0.2956], ["Pd", "4g", 0, 0.264, 0], ["Cu", "2b", 0, 0.5, 0.5]], "relaxed_in": "r²SCAN", "starting_structure": "a guess, made by putting other elements into a known structure and scaling its cell"}, "ground_state": {"method": "r²SCAN", "program": "dft", "energy_above_hull_meV_per_atom": 55, "magnetic_order": "none"}, "notes_on_the_results": {"notes": ["The free electrons' plasma energy is 3.62 eV (4.6 along a, 3.1 along b and 2.9 along c). The plasmon is given for light polarised along a, where the crystal conducts best. That polarisation's ε₁ first rises through zero at 3.50 eV, but with an ε₂ of 5.7 that is too damped to count as a plasmon. The lowest zero that is sharp, or has little loss, is the plasmon at 10.15 eV.", "Up to 8 eV, the mean ε₂ of the transitions between bands has a local peak of 12 at 4.0 eV. For light polarised along a, the ε₂ of the transitions between bands is already over 1 at 0.3 eV, the lowest energy that is looked at, so no onset is given. A clear window, in which it stays under 1 just above the plasmon, is looked for only where the plasmon lies under 5 eV.", "At 633 nm, by axis, ε is −5.4 + 10i along a, −3.1 + 21i along b and −1.4 + 11i along c. Depending on the polarisation, it reflects 56% along a, 58% along b and 46% along c, a contrast of 11 points by the unrounded values.", "Between 0.5 and 5 eV, a small sphere of it in water absorbs with its most prominent peak at 3.48 eV, where its cross-section for each volume is 42 μm² per μm³ and ε is −3.0 + 6.4i for the polarisation that absorbs most. By 5 eV that cross-section has risen further, to 80. The sphere's plasmon needs ε₁ near −3.5 and a small ε₂.", "From 2.37 eV to 3.78 eV, ε₁ is negative for one polarisation and positive for another, and that is the widest of several such stretches. But to count as hyperbolic it has to be larger in size than ε₂ in both, and no such range is 0.05 eV wide. Within that stretch it comes nearest at 3.30 eV, where ε is −1.2 + 6.4i along a, −4.1 + 7.4i along b and 4.3 + 7.6i along c."]}, "run_times": {"this_property": ["r²SCAN single point with independent-particle optics (5 atoms, 600 k-points, 90 bands, k·p interpolation between the k-points): 1.8 min on 4 vCPUs (AMD EPYC)."]}}